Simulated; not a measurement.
{"material": "A free film of monoclinic (P2₁/c) Hf0.5Zr0.5O2 with (010) faces, 6 layers of cations thick, with its lattice free, bare", "series": ["A free film of monoclinic (P2₁/c) Hf0.5Zr0.5O2 with (010) faces, 6 layers of cations thick, bare. What changes is the strain.", "A free film of Hf0.5Zr0.5O2 with faces that come from the fluorite cube's {100}, 6 layers of cations thick, with its lattice free, bare. What changes is the phase and its face.", "A free film of a compound in the phase monoclinic (P2₁/c) with (010) faces, 6 layers of cations thick, with its lattice free, bare. What changes is the compound."], "method": "Plane-wave PAW DFT in VASP 6.6.1, with static nuclei and a 600 eV cutoff, on a neutral periodic film of Zr6Hf6O24 with 14 Å of vacuum and a dipole correction. It was cut from the crystal's r²SCAN+rVV10 structure (indexed on a cell of 5.107, 5.209 and 5.268 Å at 90.0°, 99.2° and 90.0°), with a face of 5.107 × 5.268 Å at 80.8°. Hf and Zr fill alternate planes, which cross the film. Energies are on a 2×2 k-mesh that is shifted off Γ. Levels are on a 2×2 one with Γ, which can miss a band's edge, and so are HSE06's energies, as differences from r²SCAN+rVV10's. One-shot HSE06 is HSE06's energy and levels on r²SCAN+rVV10's orbitals, without self-consistency. There is no vibrational energy, substrate or electrode. It began as the film that was found at that lattice with the help of the learned potential PET-MAD, whose search is in its own record, and r²SCAN+rVV10 then relaxed its atoms and its face's cell, with steps from PET-MAD. Areas are those before that, and its bonds are compared with the crystal's with that strain undone. Every atom was free, with no symmetry. The other functionals' values are single points on that structure and on its crystal's. By our own marks, a film keeps its phase if at most a twentieth of its middle layers' bonds break, as few are new, and as vectors they lie within 0.42 Å of the crystal's on average. A bond that moves by over 1.2 Å counts as broken.", "known_errors": ["r²SCAN+rVV10's bare surface energies, as means over Wulff shapes, against 17 measured on oxides, nearly all by calorimetry on powders: 28% off on average (our mark is 25%), and 7 are too large in size; the changes between them are 79% off (mark 50%), and 37 of 49 go the right way. This missed our marks. The measurements disagree too: monoclinic ZrO2 has 3.45 J/m² by its heat of solution (Radha et al., 2009), and 1.93 by that of adsorbing water (Drazin and Castro, 2015).", "r²SCAN+rVV10's shifts of the outer atoms, against 18 from diffraction on TiO2, Al2O3, MgO and ZnO: 64% off on average (our mark is 40%), and 12 are too large in size; 16 of 18 have the right sign. This missed our marks.", "The crystals' ionisation energies in HSE06, one-shot or self-consistent, against 9 from photoemission on oxides and GaN: 7% off on average (our mark is 10%), and 3 are too large in size; the changes between them are 71% off (mark 50%), and 24 of 27 go the right way. This missed our marks.", "A search with twice the effort, from another seed, found a lower form, by over 0.02 J/m², in 0 of 40 bare films that keep their phase. The largest gain was 0.00 J/m², or 0% of their mean surface energy.", "The records give the forms so found, but a film with no such start may have missed as much.", "In PBEsol, Quantum ESPRESSO's energies for each area differ from VASP's by 1.1% on average, in 82 of our bare films.", "On average over the 306 of our bare Hf0.5Zr0.5O2 films that had both, one-shot HSE06 differs from self-consistent HSE06 by 0.2% in the energy for each area, +0.05 eV (+0.6%) in the ionisation energy and +0.13 eV (+2.4%) in the gap."], "thickness_at_the_crystal's_density_nm": 1.56, "r²SCAN+rVV10_phase": "Of the 42 bonds that its middle has as cut, it has broken 2, and it has made 0 new. As vectors they lie 0.28 Å from the crystal's. The coordination there is 6.6. So it keeps its phase.", "energies": {"about": "The film's energy over that of its crystal, for the area of its two faces, so it's their mean.", "surface_energy_J_per_m2": {"r²SCAN+rVV10": 1.64, "r²SCAN": 1.429, "PBEsol": 1.347, "LDA": 1.559, "one-shot HSE06": 1.305, "HSE06": 1.305, "spread_as_percent_of_the_main_value": 20}, "the_compound's_usual_phase": "monoclinic (P2₁/c)", "the_film's_energy_over_that_phase's_crystal_meV_per_cation": {"r²SCAN+rVV10": 453.1, "r²SCAN": 394.9, "PBEsol": 372.1, "LDA": 430.9, "one-shot HSE06": 360.7, "HSE06": 360.5}}, "r²SCAN+rVV10_stress": {"principal_strains_percent": [0.2, -2.06], "energy_gained_by_freeing_the_lattice_meV_per_cation": 13.4}, "levels_eV": {"the_top's_vacuum_over_the_bottom's": {"r²SCAN+rVV10": -0.03, "r²SCAN": -0.03, "PBEsol": -0.02, "LDA": -0.03, "HSE06": -0.03}, "about_the_edges": "Against the vacuum beside each face. The film's own edges are its last filled and first empty levels, wherever in the film they lie. The crystal's edges are those of the bulk, placed by the mean potential at the middle layers' cations, so they leave out surface states and confinement.", "the_film's_own_edges": {"r²SCAN+rVV10": {"top": {"ionisation_energy": 8.28, "electron_affinity": 4.13}, "bottom": {"ionisation_energy": 8.31, "electron_affinity": 4.16}, "gap": 4.15}, "one-shot HSE06": {"top": {"ionisation_energy": 9.03, "electron_affinity": 3.67}, "bottom": {"ionisation_energy": 9.06, "electron_affinity": 3.7}, "gap": 5.36}, "HSE06": {"top": {"ionisation_energy": 9.05, "electron_affinity": 3.77}, "bottom": {"ionisation_energy": 9.08, "electron_affinity": 3.8}, "gap": 5.28}}, "the_crystal's_edges": {"r²SCAN+rVV10": {"top": {"ionisation_energy": 8.13, "electron_affinity": 3.86}, "bottom": {"ionisation_energy": 8.15, "electron_affinity": 3.89}, "gap": 4.27}, "one-shot HSE06": {"top": {"ionisation_energy": 8.86, "electron_affinity": 3.41}, "bottom": {"ionisation_energy": 8.89, "electron_affinity": 3.44}, "gap": 5.45}, "HSE06": {"top": {"ionisation_energy": 8.87, "electron_affinity": 3.52}, "bottom": {"ionisation_energy": 8.9, "electron_affinity": 3.55}, "gap": 5.35}}}, "r²SCAN+rVV10_structure": {"about": "Coordinations are Hoppe's effective ones, with their weighted bond lengths. An anion's charge is Bader's, with its hydrogens'. A face's anions are those down to 1.2 Å under its outer layer of cations.", "space_group_within_0.05_A": "P1", "its_cut_leaves_two_like_faces": true, "the_crystal": {"coordination": 6.7, "bond_A": 2.134, "bader_charge_e": 2.66, "anions": ["4 O on 3 cations at 2.09 Å, -1.31 e", "4 O on 4 cations at 2.20 Å, -1.36 e"]}, "layers_of_cations_from_the_top": {"coordination": [5.2, 6.4, 6.6, 6.6, 6.5, 5.2], "bond_A": [2.077, 2.128, 2.122, 2.123, 2.128, 2.074], "bader_charge_e": [2.61, 2.65, 2.66, 2.66, 2.65, 2.61]}, "spacings_between_them_A": [2.424, 2.672, 2.607, 2.676, 2.422], "their_changes_from_the_crystal's_percent": [-6.9, 2.6, 0.1, 2.8, -7.0], "each_face's_anions_and_any_foreign_ones_inside": {"top": ["2 O on 2 cations at 1.98 Å, -1.24 e", "2 O on 4 cations at 2.22 Å, -1.37 e"], "bottom": ["2 O on 2 cations at 1.98 Å, -1.24 e", "2 O on 4 cations at 2.22 Å, -1.37 e"]}, "cell_A": [[5.11, -0.028, 0.0], [0.814, 5.096, 0.0], [0.0, 0.0, 28.9]], "fractional_positions": {"O": "0.4933 0.5153 0.7582; 0.0031 0.0100 0.7578; 0.9958 0.5180 0.6939; 0.5004 0.0066 0.6923; 0.5044 0.5082 0.6681; 0.9935 0.0278 0.6657; 0.0931 0.6259 0.6058; 0.5386 0.0288 0.5977; 0.6021 0.5422 0.5817; 0.0676 0.1541 0.5767; 0.9357 0.8436 0.5163; 0.4474 0.0347 0.5029; 0.4467 0.5392 0.4974; 0.9311 0.3468 0.4828; 0.0604 0.6515 0.4216; 0.6119 0.0474 0.4199; 0.5366 0.5364 0.4022; 0.1036 0.1179 0.3930; 0.9928 0.5252 0.3337; 0.5126 0.9970 0.3325; 0.4978 0.5063 0.3076; 0.0028 0.0054 0.3058; 0.9974 0.5038 0.2419; 0.5030 0.0059 0.2418", "Zr": "0.7473 0.2611 0.7225; 0.2448 0.2691 0.6363; 0.7298 0.2349 0.5376; 0.2843 0.3035 0.4473; 0.7503 0.2463 0.3622; 0.2520 0.2560 0.2775", "Hf": "0.2496 0.7626 0.7203; 0.7472 0.7496 0.6387; 0.2848 0.8027 0.5525; 0.7305 0.7336 0.4624; 0.2446 0.7626 0.3623; 0.7504 0.7541 0.2794"}}, "run_times": ["a crystal's r²SCAN+rVV10 relaxation in VASP, with steps from PET-MAD, 5 runs (12 to 24 atoms): 246 to 776 s each on 16 vCPUs (AMD EPYC, Intel Xeon).", "a search of the faces with the learned potential PET-MAD, 2 runs (36 atoms): 128 to 451 s each on 16 vCPUs (AMD EPYC, Intel Xeon).", "a film's r²SCAN+rVV10 relaxation in VASP, with steps from PET-MAD, 2 runs (36 atoms): 516 to 669 s each on 16 vCPUs (AMD EPYC).", "relaxations with the learned potential PET-MAD, 2 runs (36 atoms): 21 to 29 s each on 8 vCPUs (AMD EPYC, Intel Xeon).", "a film's single points in VASP, in r²SCAN+rVV10, r²SCAN, PBEsol and the LDA, with Bader's charges by critic2 (36 atoms): 824 s on 16 vCPUs (AMD EPYC).", "a film's one-shot HSE06 single point in VASP, after one in r²SCAN+rVV10 (36 atoms): 291 s on 16 vCPUs (Intel Xeon).", "a film's HSE06 single point in VASP, after one in r²SCAN+rVV10 (36 atoms): 1,786 s on 32 vCPUs (AMD EPYC).", "a crystal's single points in VASP, in r²SCAN+rVV10, r²SCAN, PBEsol and the LDA, with Bader's charges by critic2 (12 atoms): 145 s on 8 vCPUs (Intel Xeon).", "a crystal's one-shot HSE06 single point in VASP, after one in r²SCAN+rVV10, 2 runs (12 atoms): 94 to 210 s each on 8 vCPUs (AMD EPYC, Intel Xeon).", "a crystal's HSE06 single point in VASP, after one in r²SCAN+rVV10 (12 atoms): 1,157 s on 16 vCPUs (AMD EPYC).", "a crystal's single points in VASP, in r²SCAN+rVV10, r²SCAN, PBEsol and the LDA, with Bader's charges by critic2 (12 atoms): 322 s on 16 vCPUs (AMD EPYC).", "a crystal's HSE06 single point in VASP, after one in r²SCAN+rVV10 (12 atoms): 929 s on 32 vCPUs (AMD EPYC)."]}